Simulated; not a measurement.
{"formula": "C18H4F4N4S4", "space_group": "P-1", "property": "relaxed structure and formation energy", "method": {"name": "r²SCAN+rVV10", "program": "dft", "known_error": "On molecular and organic crystals with hydrogen in our tests, none with a Hubbard U, it put 14 formation energies 0.1 eV per atom below their measured enthalpies, and made volumes 5% too small, on average. Its competing phases and elements may have used any of our builds. Put on one zero, their energies agreed within 0.13 meV per atom in nine of ten, but about one magnetic run in fifty ended in another state."}, "notes": ["The hull is built from a list of measured and predicted phases of these elements, in the same method. Most of those were relaxed by a learned potential and then loosely by DFT, which in a few left the potential's cell as it was.", "The cohesive energy is relative to free atoms, and not to free molecules.", "An organic compound can lie far above the hull and still keep, since its bonds change only over high barriers.", "The groups are judged by their atoms' distances, and leave out bonds to metals.", "A label such as C1 counts that element's sites, in the structure's order.", "The formation energy is relative to graphite, H₂ molecules, N₂ molecules, orthorhombic S₈ and F₂ molecules.", "Our list of phases has no other structure of this formula, so none was compared."], "caution": "Some of these results are doubtful; see the notes after them.", "values": {"formation_energy_eV_per_atom": -0.106, "energy_above_hull_meV_per_atom": 302, "cohesive_energy_eV_per_atom": 5.49, "band_gap_eV": 1.24, "gap_is_direct": false, "least_direct_gap_eV": 1.54, "density_g_per_cm3": 1.99, "volume_Å3_per_atom": 11.77, "magnetic_order": "none", "covalent_groups_of_non_metals_per_formula_unit": {"C18H4F4N4S4": 1}, "dimensions_of_bonding": 0, "is_polar": false, "nearest_neighbours_Å": {"C–H": 1.08, "C–N": 1.3, "C–F": 1.34, "C–C": 1.35, "C–S": 1.74}, "neighbours": {"C1 and C3": "1 F at 1.34 Å and 2 C at 1.37 to 1.41 Å", "C2 and C5": "1 H at 1.08 Å and 2 C at 1.37 to 1.41 Å (C–C–C 119°)", "C4": "1 C at 1.35 Å and 2 S at 1.75 Å", "C6 and C7": "1 N at 1.36 Å and 2 C at 1.41 to 1.43 Å", "C8 and C9": "1 N at 1.30 Å, 1 C at 1.43 Å (N–C–C 122 to 123°) and 1 S at 1.74 to 1.75 Å", "H1 and H2": "1 C at 1.08 Å", "N1 and N2": "2 C at 1.30 to 1.36 Å (117° apart)", "S1 and S2": "2 C at 1.74 to 1.75 Å (95 to 96° apart)", "F1 and F2": "1 C at 1.34 Å"}, "lowest_mixture_of_other_formulas": [{"formula": "C", "share_of_atoms": 0.517}, {"formula": "NH4(HF)3F", "space_group": "R3c", "share_of_atoms": 0.202, "formation_energy_eV_per_atom": -1.365, "structure_is_from": "the Materials Project"}, {"formula": "S", "share_of_atoms": 0.118}, {"formula": "N2", "space_group": "P4_2/mnm", "share_of_atoms": 0.101, "formation_energy_eV_per_atom": -0.047, "structure_is_from": "the Materials Project"}, {"formula": "CF4", "space_group": "C2/c", "share_of_atoms": 0.063, "formation_energy_eV_per_atom": -2.036, "structure_is_from": "the Materials Project"}], "energy_above_that_mixture_meV_per_atom": 302}, "measured": ["Measured at 93 K: a = 3.855 Å, b = 6.640 Å, c = 16.610 Å, α = 81.55°, β = 86.10° and γ = 79.42° (Journal of the American Chemical Society, 2006; COD 4110781). The relaxed volume is 3.1% smaller. In the measured cell, the relaxed fractional coordinates put every atom but H within 0.25 Å of its measured place, and every H within 0.53 Å. A measured place of H is often rough, above all where it was found with X-rays, which hardly see H and put it too near the atom that it is bonded to.", "Measured: volume 12.15 Å³/atom (93 K, diffraction)."], "structure": {"cell": {"a": 4.291, "b": 6.5, "c": 14.861, "alpha": 82.45, "beta": 91.92, "gamma": 77.38}, "sites": [["C", "2i", 0.0483, 0.0135, 0.1245], ["C", "2i", 0.0619, 0.6133, 0.8581], ["C", "2i", 0.0882, 0.2217, 0.0992], ["C", "2i", 0.0853, 0.469, 0.4648], ["C", "2i", 0.1401, 0.0327, 0.8068], ["C", "2i", 0.2546, 0.6554, 0.7863], ["C", "2i", 0.2909, 0.8676, 0.76], ["C", "2i", 0.3998, 0.2434, 0.3526], ["C", "2i", 0.4307, 0.4576, 0.3254], ["H", "2i", 0.0303, 0.4538, 0.8793], ["H", "2i", 0.177, 0.1918, 0.7873], ["N", "2i", 0.4011, 0.4929, 0.7421], ["N", "2i", 0.4685, 0.9144, 0.6891], ["S", "2i", 0.179, 0.2026, 0.4471], ["S", "2i", 0.229, 0.6492, 0.3881], ["F", "2i", 0.2032, 0.8611, 0.0794], ["F", "2i", 0.2801, 0.2541, 0.0324]], "relaxed_in": "r²SCAN+rVV10", "before_relaxation": {"source": "a measured one from the Crystallography Open Database", "space_group": "P-1", "cell": {"a": 3.855, "b": 6.64, "c": 16.61, "alpha": 81.55, "beta": 86.1, "gamma": 79.42}, "sites": [["C", "2i", 0.046, 0.045, 0.127], ["C", "2i", 0.07, 0.5915, 0.8598], ["C", "2i", 0.077, 0.2491, 0.0981], ["C", "2i", 0.092, 0.4713, 0.4665], ["C", "2i", 0.127, 0.0071, 0.8008], ["C", "2i", 0.249, 0.6395, 0.7841], ["C", "2i", 0.278, 0.8471, 0.755], ["C", "2i", 0.417, 0.2545, 0.3576], ["C", "2i", 0.439, 0.4659, 0.3273], ["H", "2i", 0.0017, 0.4617, 0.8816], ["H", "2i", 0.094, 0.1432, 0.7799], ["N", "2i", 0.398, 0.48, 0.7417], ["N", "2i", 0.448, 0.9001, 0.6817], ["S", "2i", 0.2061, 0.2094, 0.4533], ["S", "2i", 0.2303, 0.6515, 0.388], ["F", "2i", 0.2016, 0.8974, 0.0816], ["F", "2i", 0.2562, 0.2882, 0.0265]]}}, "notes_on_the_results": {"notes": ["DFT reaches this structure both by itself and after a learned potential has taken the relaxation's first steps. No distortion of lower symmetry was looked for, except any that an order of spins or orbitals brings, so the crystal may be unstable against one.", "Its cell's a ends 11% longer than in the measured structure from which it began, which is beyond the usual error.", "The strongest bonds, judged by their lengths, form separate C₁₈H₄N₄S₄F₄ groups, and the shortest contact between those is H–H at 2.32 Å. Between atoms other than H it is F–F at 2.84 Å.", "No moments survive from a start with parallel spins.", "The band gap is indirect, from the zone-boundary point k = (0.5, 0.5, 0) to the zone-boundary point k = (0, 0.5, 0). The least direct gap lies at the zone-boundary point k = (0.5, 0.5, 0). Here k is in the reciprocal axes of the conventional cell.", "In our tests on crystals of molecules, so narrow a gap in r²SCAN+rVV10 was typically 25 to 40% narrower than HSE06's, which may itself be too narrow."]}, "run_times": {"relaxation_and_ground_state": ["The learned potential PET-MAD, first guess at the structure, which DFT may not use (34 atoms): 30 s on 4 vCPUs (AMD EPYC).", "r²SCAN+rVV10 single point, 2 runs (34 atoms, 24 k-points, spin-polarised): 11 to 13 s each on 16 vCPUs (AMD EPYC).", "r²SCAN+rVV10 relaxation, 7 runs (34 atoms): from 6 s (24 k-points, 2 steps) to 43 s (24 k-points, 20 steps) on 16 vCPUs (AMD EPYC), summing to 2.4 min.", "r²SCAN+rVV10 single point with band energies, 2 runs (34 atoms, 24 k-points): 13 s (bands at 67 k-points) and 16 s (bands at 104 k-points) on 16 vCPUs (AMD EPYC).", "Together these used 55 vCPU-minutes."]}}